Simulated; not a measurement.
{"series": "Exchange of Me in BMe3 with a co-reactant, in the gas", "what_changes": "the co-reactant", "about": "These values are gathered from the members' own records, and the series may have further members that aren't given here. A pair of members is compared in the methods that have both. The methods disagree on it if two put it in opposite orders, each by more than any stated margin, and it's otherwise too close to tell if one is within that margin. Signs are counted likewise. A percentage is null where the mean size is within the margin. Agreement between methods doesn't show that they're right.", "quantities": [{"quantity": "the reaction's enthalpy at 298 K, in kJ/mol", "methods_and_checks": ["Single points, in Gaussian bases, on PBE0-D3(BJ) structures, with shared vibrational and spin–orbit terms. CCSD(T) is in a triple-zeta basis, with MP2's correction to quadruple zeta. A member may never have been made. The check that follows covers only the members that are marked as within it. On 30 measured exchange enthalpies (nearly all the mean, per ligand, of replacing all of a centre's halides, methyls or hydrides with HF or water), ωB97M-V is off by a mean of 5 kJ/mol (11%), and passes the marks that were set beforehand."], "members": [{"member": "HF, which leaves F on the centre and gives H–Me", "note": "It's within the check.", "ωB97M-V": -150.2, "PBE0-D3(BJ)": -144.0, "r²SCAN-D4": -154.3, "ωB97M(2)": -150.5, "CCSD(T)": -148.9}, {"member": "NH3, which leaves NH2 on the centre and gives H–Me", "ωB97M-V": -126.6, "PBE0-D3(BJ)": -125.4, "r²SCAN-D4": -127.5, "ωB97M(2)": -129.2, "CCSD(T)": -128.4}, {"member": "H2O, which leaves OH on the centre and gives H–Me", "note": "It's within the check.", "ωB97M-V": -134.8, "PBE0-D3(BJ)": -131.0, "r²SCAN-D4": -137.4, "ωB97M(2)": -136.9, "CCSD(T)": -136.2}, {"member": "H2S, which leaves SH on the centre and gives H–Me", "ωB97M-V": -80.4, "PBE0-D3(BJ)": -85.4, "r²SCAN-D4": -87.3, "ωB97M(2)": -84.5, "CCSD(T)": -84.5}], "agreement": {"margin": 4.0, "all methods": {"on_each_member's_sign": {"agree": 4, "disagree": 0}, "on_each_pair's_order": {"agree": 6, "disagree": 0}}, "PBE0-D3(BJ) against ωB97M-V": {"on_each_member's_sign": {"agree": 4, "disagree": 0}, "on_each_pair's_order": {"agree": 6, "disagree": 0}, "mean_difference": 1.55, "mean_absolute_difference_as_percent_of_the_mean_size": 3.3, "mean_absolute_difference_in_changes_between_members_as_percent_of_their_mean_size": 16.6}, "r²SCAN-D4 against ωB97M-V": {"on_each_member's_sign": {"agree": 4, "disagree": 0}, "on_each_pair's_order": {"agree": 6, "disagree": 0}, "mean_difference": -3.63, "mean_absolute_difference_as_percent_of_the_mean_size": 2.9, "mean_absolute_difference_in_changes_between_members_as_percent_of_their_mean_size": 9.0}, "ωB97M(2) against ωB97M-V": {"on_each_member's_sign": {"agree": 4, "disagree": 0}, "on_each_pair's_order": {"agree": 6, "disagree": 0}, "mean_difference": -2.27, "mean_absolute_difference_as_percent_of_the_mean_size": 1.8, "mean_absolute_difference_in_changes_between_members_as_percent_of_their_mean_size": 5.5}, "CCSD(T) against ωB97M-V": {"on_each_member's_sign": {"agree": 4, "disagree": 0}, "on_each_pair's_order": {"agree": 6, "disagree": 0}, "mean_difference": -1.5, "mean_absolute_difference_as_percent_of_the_mean_size": 1.7, "mean_absolute_difference_in_changes_between_members_as_percent_of_their_mean_size": 7.6}}}, {"quantity": "the saddle point's enthalpy over the separate reactants at 298 K, in kJ/mol", "methods_and_checks": ["Single points, in Gaussian bases, on PBE0-D3(BJ) structures, with shared vibrational and spin–orbit terms. CCSD(T) is in a triple-zeta basis, with MP2's correction to quadruple zeta. A member may never have been made. The check that follows covers only the members that are marked as within it. A check on 9 measured activation energies (of β-hydride elimination from alkyls of B, Al and Ga, and of the decay of SiH4, Si2H6 and GeH4) missed its marks, as only 5 gave a saddle in PBE0. With ωB97M-V added for such saddles, 9 of the same cases give one, and ωB97M-V is off by a mean of 10 kJ/mol (6.3%), and most on Si2H6, whose saddle lies under its products. Its changes between like molecules are 83% off, and too few are clear for a verdict. Any complex of the two reactants isn't calculated here. Where a Lewis acid meets a base such as NH3 or H2O, the barrier from their complex can be higher by 100 kJ/mol or more."], "members": [{"member": "HF, which leaves F on the centre and gives H–Me", "ωB97M-V": 71.7, "PBE0-D3(BJ)": 64.2, "r²SCAN-D4": 55.1, "ωB97M(2)": 76.5, "CCSD(T)": 80.5}, {"member": "NH3, which leaves NH2 on the centre and gives H–Me", "ωB97M-V": 95.1, "PBE0-D3(BJ)": 79.3, "r²SCAN-D4": 81.4, "ωB97M(2)": 97.0, "CCSD(T)": 97.0}, {"member": "H2O, which leaves OH on the centre and gives H–Me", "ωB97M-V": 88.0, "PBE0-D3(BJ)": 76.0, "r²SCAN-D4": 72.1, "ωB97M(2)": 90.2, "CCSD(T)": 91.0}, {"member": "H2S, which leaves SH on the centre and gives H–Me", "ωB97M-V": 95.3, "PBE0-D3(BJ)": 70.2, "r²SCAN-D4": 71.3, "ωB97M(2)": 94.5, "CCSD(T)": 92.6}], "agreement": {"margin": 4.0, "all methods": {"on_each_member's_sign": {"agree": 4, "disagree": 0}, "on_each_pair's_order": {"agree": 3, "disagree": 1, "too_close_to_tell": 2}}, "PBE0-D3(BJ) against ωB97M-V": {"on_each_member's_sign": {"agree": 4, "disagree": 0}, "on_each_pair's_order": {"agree": 3, "disagree": 1, "too_close_to_tell": 2}, "mean_difference": -15.1, "mean_absolute_difference_as_percent_of_the_mean_size": 17.3, "mean_absolute_difference_in_changes_between_members_as_percent_of_their_mean_size": 72.7}, "r²SCAN-D4 against ωB97M-V": {"on_each_member's_sign": {"agree": 4, "disagree": 0}, "on_each_pair's_order": {"agree": 4, "disagree": 0, "too_close_to_tell": 2}, "mean_difference": -17.5, "mean_absolute_difference_as_percent_of_the_mean_size": 20.1, "mean_absolute_difference_in_changes_between_members_as_percent_of_their_mean_size": 40.6}, "ωB97M(2) against ωB97M-V": {"on_each_member's_sign": {"agree": 4, "disagree": 0}, "on_each_pair's_order": {"agree": 5, "disagree": 0, "too_close_to_tell": 1}, "mean_difference": 2.03, "mean_absolute_difference_as_percent_of_the_mean_size": 2.8, "mean_absolute_difference_in_changes_between_members_as_percent_of_their_mean_size": 22.0}, "CCSD(T) against ωB97M-V": {"on_each_member's_sign": {"agree": 4, "disagree": 0}, "on_each_pair's_order": {"agree": 4, "disagree": 0, "too_close_to_tell": 2}, "mean_difference": 2.75, "mean_absolute_difference_as_percent_of_the_mean_size": 4.7, "mean_absolute_difference_in_changes_between_members_as_percent_of_their_mean_size": 45.7}}}]}